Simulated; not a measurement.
{"reaction": "[GaF₄(H₂O)₂]⁻ + F⁻ ⇌ [GaF₅(H₂O)]²⁻ + H₂O", "what": "Binding of F⁻, to give Ga(III) with 5 × fluoride, at a net charge of −2", "ligand": {"name": "fluoride", "as_a_neutral_molecule": "HF", "SMILES_without_its_movable_protons,_and_with_its_donors_numbered": "[F-:1]"}, "about": "An equilibrium in water at 25 °C and infinite dilution, of the sort that decides what wet etches, cleans and polishes dissolve and keep in solution. A complex here has one central atom, and is given in its lowest form found, with whatever number of bound waters that has. Ions and ligands are crossed to fill series, so many of these species would really precipitate, polymerise or react further, or form too slowly to be seen, and none of that is considered.", "series": ["Binding of F⁻, to give M(III) with 5 × fluoride, at a net charge of −2", "Binding of L, with a charge of −1, to give Ga(III) with 5 × L, at a net charge of −2", "Binding of F⁻, to give Ga(III) with n × fluoride, at a net charge of +3 − n"], "method": {"solvent": "There are two models of the water, both inside a continuum. The fuller one gives each solute 12 explicit outer waters, beyond any that are bound to its centre. The other has no outer waters. The continuum has no hydrogen bonds, and hydrates small or highly charged ions too weakly, so without outer waters a reaction that neutralises charge is often too favourable by many powers of ten.", "structures": "The learned potential OrbMol-v2, with a cheap continuum and corrections from DFT, searched the number of bound waters, the donors, the protons' places, the shape and the conformation. The lowest forms were then relaxed in B3LYP-D4 by PySCF, in C-PCM water with SMD's radii, with def2-SVP on H to F, def2-TZVP on heavier atoms (less the main groups' f functions), and diffuse functions on N, chalcogens and halogens. They were ranked by their free energy in ωB97M-V, the main method, less 8 kJ/mol for each bound water, which is our estimate of its gain from outer waters. The lowest was given outer waters, as were any close second and any likely form with one or two more bound waters, which may last only among outer ones. The lowest of those was then taken, by that method and the potential's vibrations, or by DFT's own where those were in doubt. It's used in every method. The model with no outer waters uses the form from which that cluster was begun, which needn't be its own lowest. Except under its clusters, a species is described below as it is with no outer waters.", "outer_waters": "The learned potential searched about 250 arrangements of the outer waters on that form, and B3LYP-D4 relaxed the whole of the likeliest cluster in which the solute keeps its protons and ligands. Its vibrations are from one-sided differences of DFT's forces, less the potential's estimate of their anharmonic error. A solute X has the chemical potential of X(H₂O)₁₂, less that of (H₂O)₁₂ at a twelfth of the liquid's concentration. One minimum so stands for the liquid's many arrangements. Bound waters may come off as it relaxes, which leaves more than 12 outer ones, and those further ones are subtracted at water's own chemical potential. The solute's conformation isn't searched again among the waters, so it may keep an inner hydrogen bond that they would really open. A free ligand, or an ion with only water's ligands, usually has the mean of two or three independent searches. Any CCSD(T) value with outer waters is ωB97M-V's, plus what CCSD(T) changes in the reaction without them, in which each proton is for this counted as H₃O⁺ less H₂O. There is none if a species has another form among the waters.", "free_energies": "All methods share the terms for nuclear motion: a rigid rotor with B3LYP-D4's unscaled harmonic vibrations, from differences of its forces, with Grimme's free-rotor entropy for modes under about 100 cm⁻¹. Small imaginary wavenumbers, which waters' nearly free turns often give, count as real. The terms include the spin's multiplicity and the symmetry number, which for a complex and its clusters is that of its donors on the nearest ideal polyhedron, halved if it's chiral and its ligand isn't. A linear complex has the whole molecule's, if that is larger. Other forms, conformers and orbital degeneracy aren't counted. Solutes are at 1 mol/L, and water is the pure liquid.", "energies": "Final energies are single points by PySCF, in the def2-TZVPD basis with density fitting, in SMD's continuum of water at 25 °C, with SMD18's radii for Br and I and at least 2 Å for each metal. Elements past Kr have def2's scalar-relativistic core potentials, and there is no other relativity, no spin–orbit coupling and no counterpoise correction. The second continuum is C-PCM, with 1.2 times the van der Waals radii (1.32 Å for H, and at least 2.4 Å for metals) and no surface tensions. The values in a vacuum are on the same structures. There most ions with two or more negative charges don't bind their last electrons, which only the basis holds in. CCSD(T) is a composite estimate of its basis limit in a vacuum, with ωB97M-V's solvation energy added: Hartree–Fock in quadruple zeta, MP2's correlation extrapolated from triple and quadruple zeta (both by PySCF), and Psi4's DLPNO-CCSD(T) less its local MP2 in triple zeta, with its normal cut-offs, but for a tight one on pairs and looser ones on triples. The bases are jun-cc-pV(n+d)Z for H, B to F and Al to Cl, cc-pwCVnZ for the d block, and aug-cc-pwCVnZ less its highest diffuse shell for the heavier p block, with core potentials from Cu on. The d block's outer cores and the heavier p block's d shells are correlated, and other cores are frozen. On 14 small reactions of ours, the local approximation was 0.014 eV (0.6% of their mean size) from canonical CCSD(T) on average, and at most 0.04 eV (3%), and bound every complex a little too weakly.", "water": "With outer waters, a water molecule's chemical potential is the step from (H₂O)₁₂ to (H₂O)₁₃, by the means of about 16 searches of each. Without them, it's that of one molecule in the continuum, at 55.34 mol/L.", "properties": "Charges, spins and Wiberg's bond orders are of ωB97M-V's orbitals in SMD, in intrinsic atomic orbitals that are built on the free atoms' Hartree–Fock orbitals. The frontier levels are that calculation's too, where the lowest empty one is often a diffuse state, and the dipole is about the centre of mass.", "tests": "Of 464 species that were searched again with twice the starts, 13 came out over 14 kJ/mol lower with outer waters, which is 2.5 powers of ten in a constant, and 13 as much higher. The largest fall was 25 kJ/mol. Of 925 searches of outer waters on ions that had several, 1 ended over 25 kJ/mol above their middle one, or the lower of two. Such a stray is left out, but wouldn't be noticed in a complex with a ligand, which nearly always has only one. In 189 reactions with no outer waters, ωB97M-V/def2-QZVPPD was 2.9 kJ/mol from the main method on average (4.2% of their free energies' mean size). In 189 reactions with no outer waters, ωB97M-V by Psi4 was 0.9 kJ/mol from the main method on average (1.3% of their free energies' mean size).", "runs": "The runs below include those on rival forms, whose warnings needn't apply to the forms that are used."}, "results": [{"model": "with 12 outer waters", "equation": "[GaF₄(H₂O)₂]⁻ + F⁻ ⇌ [GaF₅(H₂O)]²⁻ + H₂O", "known_error": "Against 553 binding constants that were measured, or follow from measured constants, ωB97M-V's values with 12 outer waters were 2.5 powers of ten off on average (50% of their mean size), with a mean error of +1.8. The other methods' average misses were: PBE0-D3(BJ) 3.3, r²SCAN-D4 2.9, CCSD(T) 2.5 (on 131). Between like-charged cases that differ only in the ion or the ligand, the 2741 changes were off by 67% of their measured mean size, and 92% of the 1754 of a power of ten or more had the right sign. Within one oxidation state, the 2708 changes were off by 67% of their measured mean size, and 92% of the 1736 of a power of ten or more had the right sign. The check of ωB97M-V, whose marks were 2 powers of ten, 50% and 85%, was missed. For the 270 with a ligand that we class, like this one, as binding by one donor, the mean error was +0.3, with a standard deviation of 1.9. For the 12 with this case's charges, the mean error was −0.8, with a standard deviation of 2.0. For the 7 with this ion, the mean error was +3.3, with a standard deviation of 3.2. For the 44 with this ligand, the mean error was +0.1, with a standard deviation of 1.5.", "scatter": "Independent searches of one solute's outer waters scatter by about 6 kJ/mol, which here is a standard deviation of about 1.5 in the value.", "log₁₀ K of binding": {"ωB97M-V": -2.1, "PBE0-D3(BJ)": -3.0, "r²SCAN-D4": -2.7}, "agreement": "The 3 methods agree in sign, and span 0.9, or 43% of ωB97M-V's value. They share the structures and the model of the water, whose errors aren't in that spread."}, {"model": "with no outer waters", "equation": "[GaF₄(H₂O)₂]⁻ + F⁻ ⇌ [GaF₅]²⁻ + 2 H₂O", "known_error": "Against 553 binding constants that were measured, or follow from measured constants, ωB97M-V's values with no outer waters were 9.3 powers of ten off on average (185% of their mean size), with a mean error of +9.3. The other methods' average misses were: PBE0-D3(BJ) 10.0, r²SCAN-D4 10.1, LC-ωPBE-D3(BJ) 10.4, CCSD(T) 9.1 (on 188). Between like-charged cases that differ only in the ion or the ligand, the 2741 changes were off by 121% of their measured mean size, and 93% of the 1754 of a power of ten or more had the right sign. Within one oxidation state, the 2708 changes were off by 120% of their measured mean size, and 93% of the 1736 of a power of ten or more had the right sign. The check of ωB97M-V, whose marks were 2 powers of ten, 50% and 85%, was missed. For the 270 with a ligand that we class, like this one, as binding by one donor, the mean error was +6.9, with a standard deviation of 5.1. For the 12 with this case's charges, the mean error was +3.5, with a standard deviation of 5.4. For the 7 with this ion, the mean error was +16.2, with a standard deviation of 8.6. For the 44 with this ligand, the mean error was +14.4, with a standard deviation of 3.7.", "log₁₀ K of binding": {"ωB97M-V": 12.3, "PBE0-D3(BJ)": 13.3, "r²SCAN-D4": 12.6, "LC-ωPBE-D3(BJ)": 13.0, "CCSD(T)": 14.1}, "agreement": "The 5 methods agree in sign, and span 1.8, or 15% of ωB97M-V's value. They share the structures and the model of the water, whose errors aren't in that spread.", "in_another_continuum": {"ωB97M-V in C-PCM": 12.4}}], "free_energy's_parts_kJ_per_mol": {"ωB97M-V energy in a vacuum": 142.6, "ωB97M-V SMD solvation": -182.7, "B3LYP-D4 nuclear motion, with spin and symmetry": -30.1, "total with no outer waters": -70.2, "ωB97M-V change to the model with outer waters": 82.1, "total with 12 outer waters": 11.9}, "species": [{"species": "[GaF₄(H₂O)₂]⁻", "spin": "singlet", "coordination_number": 6, "shape": "octahedral", "opposite_each_other": ["F and F", "F and H₂O", "F and H₂O"], "bonds_to_the_centre": [{"donor": "F", "B3LYP-D4_lengths_Å": [1.872, 1.874, 1.875, 1.875], "ωB97M-V_bond_orders": [0.5, 0.5, 0.48, 0.48]}, {"donor": "H₂O", "B3LYP-D4_lengths_Å": [2.171, 2.172], "ωB97M-V_bond_orders": [0.28, 0.28]}], "ωB97M-V_charges_e": {"Ga": 1.4, "F, on average": -0.69, "H₂O, on average": 0.17}, "most_positive_proton": {"on": "O", "ωB97M-V_charge_e": 0.432, "B3LYP-D4_bond_length_Å": 0.972}, "ωB97M-V_levels_eV": {"highest filled": -11.755, "lowest empty": 0.581}, "ωB97M-V_dipole_D": 14.26, "ωB97M-V_SMD_solvation_energy_kJ_per_mol": -389.4, "CCSD_T1_diagnostic": 0.0135, "B3LYP-D4_zero_point_energy_kJ_per_mol": 148.3, "symmetry_number": 2, "searched": {"relaxations by the learned potential": 352, "constitutions ranked by DFT": 7, "forms that DFT began to relax": 9}, "other_forms": [{"form": "[GaF₄]⁻", "spin": "singlet", "shape": "tetrahedral", "donors": {"F": 4}, "free_energy_above_it_with_no_outer_waters_kJ_per_mol": {"ωB97M-V": -16.4, "PBE0-D3(BJ)": -28.0, "r²SCAN-D4": -10.1, "LC-ωPBE-D3(BJ)": -29.0}}, {"form": "[GaF₄(H₂O)]⁻", "spin": "singlet", "shape": "trigonal bipyramidal", "donors": {"F": 4, "H₂O": 1}, "free_energy_above_it_with_no_outer_waters_kJ_per_mol": {"ωB97M-V": -4.5, "PBE0-D3(BJ)": -10.8, "r²SCAN-D4": -1.6, "LC-ωPBE-D3(BJ)": -10.8}}], "forms_compared_with_outer_waters": {"about": "Each is from its own search, and as DFT left it. Their free energies are by ωB97M-V and the learned potential's vibrations, and are unsure by about 10 kJ/mol. ", "forms": [{"form": "[GaF₄(H₂O)₂]⁻", "spin": "singlet", "shape": "octahedral", "donors": {"F": 4, "H₂O": 2}, "free_energy_kJ_per_mol": 0}, {"form": "[GaF₄(H₂O)]⁻", "spin": "singlet", "shape": "trigonal bipyramidal", "donors": {"F": 4, "H₂O": 1}, "free_energy_kJ_per_mol": 37}]}, "its_clusters_with_outer_waters": [{"hydrogen_bonds_given_to_the_outer_waters": 4, "hydrogen_bonds_taken_from_them": 7, "ωB97M-V_charge_on_them_e": -0.06, "B3LYP-D4_bonds_to_the_centre_Å": {"F": [1.892, 1.921, 1.922, 1.922], "H₂O": [2.018, 2.046]}, "ωB97M-V_chemical_potential_less_that_with_no_outer_waters_kJ_per_mol": -48.1}]}, {"species": "F⁻", "spin": "singlet", "ωB97M-V_most_negative_donor's_charge_e": -1.0, "ωB97M-V_levels_eV": {"highest filled": -10.196, "lowest empty": 3.901}, "ωB97M-V_dipole_D": 0.0, "ωB97M-V_SMD_solvation_energy_kJ_per_mol": -358.7, "CCSD_T1_diagnostic": 0.0207, "B3LYP-D4_zero_point_energy_kJ_per_mol": 0.0, "symmetry_number": 1, "its_clusters_with_outer_waters": [{"hydrogen_bonds_given_to_the_outer_waters": 0, "hydrogen_bonds_taken_from_them": 5, "ωB97M-V_charge_on_them_e": -0.36, "ωB97M-V_chemical_potential_less_that_with_no_outer_waters_kJ_per_mol": -73.5}, {"hydrogen_bonds_given_to_the_outer_waters": 0, "hydrogen_bonds_taken_from_them": 4, "ωB97M-V_charge_on_them_e": -0.35, "ωB97M-V_chemical_potential_less_that_with_no_outer_waters_kJ_per_mol": -68.4}, {"hydrogen_bonds_given_to_the_outer_waters": 0, "hydrogen_bonds_taken_from_them": 4, "ωB97M-V_charge_on_them_e": -0.33, "ωB97M-V_chemical_potential_less_that_with_no_outer_waters_kJ_per_mol": -70.5}]}, {"species": "[GaF₅]²⁻", "spin": "singlet", "coordination_number": 5, "shape": "trigonal bipyramidal", "bonds_to_the_centre": [{"donor": "F", "B3LYP-D4_lengths_Å": [1.863, 1.863, 1.863, 1.905, 1.905], "ωB97M-V_bond_orders": [0.51, 0.51, 0.51, 0.47, 0.47]}], "ωB97M-V_charges_e": {"Ga": 1.45, "F, on average": -0.69}, "ωB97M-V_levels_eV": {"highest filled": -11.356, "lowest empty": 0.808}, "ωB97M-V_dipole_D": 0.04, "ωB97M-V_SMD_solvation_energy_kJ_per_mol": -869.2, "CCSD_T1_diagnostic": 0.0144, "B3LYP-D4_zero_point_energy_kJ_per_mol": 22.7, "symmetry_number": 6, "searched": {"relaxations by the learned potential": 352, "constitutions ranked by DFT": 5, "forms that DFT began to relax": 8}, "other_forms": [{"form": "[GaF₅(H₂O)]²⁻", "spin": "singlet", "shape": "octahedral", "donors": {"F": 5, "H₂O": 1}, "free_energy_above_it_with_no_outer_waters_kJ_per_mol": {"ωB97M-V": 10.4, "PBE0-D3(BJ)": 17.2, "r²SCAN-D4": 7.8, "LC-ωPBE-D3(BJ)": 17.6}}], "B3LYP-D4_harmonic_wavenumbers_cm⁻¹": "79 86 231 232 253 256 260 371 477 515 516 516", "B3LYP-D4_atoms_Å": "Ga 0.000 0.000 0.000; F -1.155 1.184 -0.857; F -0.682 -1.572 0.731; F 1.816 0.398 0.122; F -0.306 0.898 1.652; F 0.313 -0.900 -1.649", "its_clusters_with_outer_waters": [{"its_form_in_this_cluster": {"form": "[GaF₅(H₂O)]²⁻", "spin": "singlet", "shape": "octahedral", "donors": {"F": 5, "H₂O": 1}}, "hydrogen_bonds_given_to_the_outer_waters": 2, "hydrogen_bonds_taken_from_them": 9, "ωB97M-V_charge_on_them_e": -0.37, "B3LYP-D4_bonds_to_the_centre_Å": {"F": [1.899, 1.903, 1.906, 1.924, 1.965], "H₂O": [2.079]}, "ωB97M-V_chemical_potential_less_that_with_no_outer_waters_kJ_per_mol": -54.9}], "the_first_cluster's_B3LYP-D4_atoms_Å": "Ga 0.000 0.000 0.000; F -1.799 0.006 -0.629; F -0.183 -1.711 0.804; F 1.876 0.106 0.572; F -0.551 0.856 1.632; F 0.616 -0.728 -1.647; O 3.651 -1.905 0.328; H 3.013 -1.160 0.410; H 4.090 -1.757 -0.523; O 0.596 1.118 4.027; H 0.126 1.855 4.445; H 0.129 0.977 3.168; O 1.468 2.139 -3.154; H 0.870 1.500 -3.629; H 1.329 3.004 -3.568; O 2.752 1.852 2.412; H 2.520 1.161 1.751; H 2.097 1.692 3.128; O -2.594 1.110 -2.909; H -2.436 2.051 -2.680; H -2.352 0.645 -2.071; O -1.865 3.564 -1.722; H -1.394 4.231 -2.243; H -1.154 3.039 -1.292; O 1.490 -3.726 0.241; H 0.824 -3.025 0.430; H 2.330 -3.221 0.224; O 0.242 1.924 -0.751; H 0.709 1.981 -1.627; H 0.732 2.552 -0.150; O 3.515 1.263 -1.369; H 2.902 1.588 -2.056; H 2.925 0.870 -0.696; O 1.484 3.669 0.869; H 2.030 3.100 1.476; H 2.103 4.269 0.429; O -0.197 0.197 -3.990; H 0.091 -0.253 -3.158; H -1.084 0.554 -3.747; O -1.170 3.489 1.906; H -1.066 2.520 1.798; H -0.309 3.822 1.589"}], "run_times": ["a search by a learned potential (OrbMol-v2, with a cheap continuum), with single points by B3LYP-D4 in C-PCM water in PySCF, 3 runs (3 to 9 atoms): 18 to 71 s each on 8 vCPUs (AMD EPYC).", "relaxation of the likeliest forms by B3LYP-D4 in C-PCM water, in PySCF, 4 runs (3 to 9 atoms): 17 to 215 s each on 4 vCPUs (AMD EPYC, Intel Xeon).", "a search by a learned potential (OrbMol-v2, with a cheap continuum), with single points and forces by B3LYP-D4 in C-PCM water in PySCF, 2 runs (9 to 11 atoms): 75 to 119 s each on 8 vCPUs (AMD EPYC).", "relaxation of the likeliest forms by B3LYP-D4 in C-PCM water, in PySCF (11 atoms): 230 s on 8 vCPUs (AMD EPYC).", "vibrations by B3LYP-D4 in C-PCM water, in PySCF, 6 runs (3 to 11 atoms): 5 to 213 s each on 4 vCPUs (AMD EPYC, Intel Xeon).", "def2-TZVPD single points in PySCF, in four functionals in SMD water, and in ωB97M-V also in C-PCM and a vacuum, 11 runs (1 to 11 atoms): 8 to 255 s each on 4 vCPUs (AMD EPYC, Intel Xeon).", "a search of outer waters by a learned potential (OrbMol-v2, with a cheap continuum), 7 runs (37 to 47 atoms): 409 to 794 s each on 32 vCPUs (AMD EPYC, Intel Xeon).", "relaxation with outer waters by B3LYP-D4 in C-PCM water, in PySCF, 7 runs (37 to 47 atoms): 219 to 1,055 s each on 16 vCPUs (AMD EPYC, Intel Xeon).", "def2-TZVPD single points in PySCF, in three functionals in SMD water, 4 runs (41 to 47 atoms): 498 to 768 s each on 16 vCPUs (AMD EPYC, Intel Xeon).", "vibrations with outer waters by B3LYP-D4 in C-PCM water, in PySCF, 6 runs (37 to 47 atoms): 590 to 2,015 s each on 32 vCPUs (AMD EPYC).", "single point by B3LYP-D4 in C-PCM water, in PySCF (1 atoms): 10 s on 4 vCPUs (AMD EPYC).", "def2-TZVPD single points in PySCF, in three functionals in SMD water, 3 runs (37 atoms): 510 to 528 s each on 8 vCPUs (AMD EPYC)."]}